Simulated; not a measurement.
{"formula": "Hf7ZrO16", "space_group": "P1", "property": "shifts of the vibrations at Γ with pressure", "method": {"name": "harmonic modes at Γ, from force constants by perturbation theory in r²SCAN, in cells with 2% less and more volume, with the shape and atoms relaxed", "program": "The DFT code, with our own scripts for the modes and their slopes", "known_error": "In our tests on 14 insulators without moments, half of 62 measured slopes, all under 10 cm⁻¹ per GPa, were met within 0.4, and nine in ten within 1.1."}, "notes": ["A Grüneisen parameter is −d ln ν/d ln V, and a slope is that times the frequency over the bulk modulus, both at zero pressure and 0 K.", "In our tests, two codes' Grüneisen parameters differed by up to 0.15 for lines above 170 cm⁻¹, and mostly by up to 0.4 for those from 90 to 150, and none under 90 was compared. For a line near 90 cm⁻¹ that pressure softens fast, they were −5.9 and −4.4.", "Polar modes are taken at their transverse frequencies.", "The cell's angles change too, so the axes' changes needn't add up to the volume's.", "The values leave out spin–orbit coupling.", "The remaining notes are on the crystal's structure and ground state.", "The gap in r²SCAN is typically 20 to 30% too narrow, by our tests."], "structure": {"cell": {"a": 7.137, "b": 7.146, "c": 7.276, "alpha": 119.25, "beta": 119.16, "gamma": 90.33}, "sites": [["Hf", "1a", 0, 0, 0], ["Hf", "1a", 0.0167, 0.0165, 0.4999], ["Hf", "1a", 0.0326, 0.5323, 0.5653], ["Hf", "1a", 0.0493, 0.5493, 0.065], ["Hf", "1a", 0.4997, 0.4991, 0.0001], ["Hf", "1a", 0.5324, 0.0313, 0.5646], ["Hf", "1a", 0.5497, 0.0486, 0.0646], ["Zr", "1a", 0.5174, 0.5161, 0.5013], ["O", "1a", 0.0004, 0.8604, 0.6645], ["O", "1a", 0.1216, 0.3709, 0.7642], ["O", "1a", 0.1782, 0.928, 0.3012], ["O", "1a", 0.1861, 0.5481, 0.398], ["O", "1a", 0.3207, 0.1787, 0.1639], ["O", "1a", 0.3693, 0.7268, 0.8975], ["O", "1a", 0.389, 0.1384, 0.8005], ["O", "1a", 0.4096, 0.6602, 0.2634], ["O", "1a", 0.5011, 0.359, 0.6654], ["O", "1a", 0.6224, 0.8726, 0.7653], ["O", "1a", 0.6784, 0.4272, 0.2992], ["O", "1a", 0.6877, 0.0481, 0.3991], ["O", "1a", 0.8202, 0.6811, 0.1643], ["O", "1a", 0.8688, 0.2279, 0.8988], ["O", "1a", 0.8918, 0.6402, 0.802], ["O", "1a", 0.9104, 0.1598, 0.2646]], "relaxed_in": "r²SCAN", "starting_structure": "an ordered model of a disordered alloy, made by putting other elements into a structure from the Materials Project or the Crystallography Open Database and relaxing it with the learned potential PET-OMat"}, "values": {"highest_mode_slope_cm-1_per_GPa": 3.2, "highest_mode_gruneisen_parameter": 0.95, "least_gruneisen_parameter_of_modes_from_50_cm-1": 0.79, "modes": [{"frequency_cm-1": 105, "symmetry": "A", "allowed_in": "Raman and infrared", "gruneisen_parameter": 1.6, "slope_cm-1_per_GPa": 0.8, "kinetic_energy_and_motion": "Hf 98%"}, {"frequency_cm-1": 105, "symmetry": "A", "allowed_in": "Raman and infrared", "gruneisen_parameter": 1.8, "slope_cm-1_per_GPa": 0.9, "kinetic_energy_and_motion": "Hf 97%"}, {"frequency_cm-1": 106, "symmetry": "A", "allowed_in": "Raman and infrared", "gruneisen_parameter": 1.5, "slope_cm-1_per_GPa": 0.7, "kinetic_energy_and_motion": "Hf 96%"}, {"frequency_cm-1": 111, "symmetry": "A", "allowed_in": "Raman and infrared", "gruneisen_parameter": 1.8, "slope_cm-1_per_GPa": 0.9, "kinetic_energy_and_motion": "Hf 88%"}, {"frequency_cm-1": 115, "symmetry": "A", "allowed_in": "Raman and infrared", "gruneisen_parameter": 1.1, "slope_cm-1_per_GPa": 0.6, "kinetic_energy_and_motion": "Hf 97%"}, {"frequency_cm-1": 115, "symmetry": "A", "allowed_in": "Raman and infrared", "gruneisen_parameter": 1.0, "slope_cm-1_per_GPa": 0.5, "kinetic_energy_and_motion": "Hf 97%"}, {"frequency_cm-1": 118, "symmetry": "A", "allowed_in": "Raman and infrared", "gruneisen_parameter": 1.6, "slope_cm-1_per_GPa": 0.9, "kinetic_energy_and_motion": "Hf 86%"}, {"frequency_cm-1": 120, "symmetry": "A", "allowed_in": "Raman and infrared", "gruneisen_parameter": 1.3, "slope_cm-1_per_GPa": 0.7, "kinetic_energy_and_motion": "Hf 87%"}, {"frequency_cm-1": 125, "symmetry": "A", "allowed_in": "Raman and infrared", "gruneisen_parameter": 2.2, "slope_cm-1_per_GPa": 1.2, "kinetic_energy_and_motion": "Hf 82%"}, {"frequency_cm-1": 129, "symmetry": "A", "allowed_in": "Raman and infrared", "gruneisen_parameter": 1.9, "slope_cm-1_per_GPa": 1.1, "kinetic_energy_and_motion": "Hf 77%"}, {"frequency_cm-1": 136, "symmetry": "A", "allowed_in": "Raman and infrared", "gruneisen_parameter": 2.4, "slope_cm-1_per_GPa": 1.5, "kinetic_energy_and_motion": "Hf 76%, Zr 20%"}, {"frequency_cm-1": 142, "symmetry": "A", "allowed_in": "Raman and infrared", "gruneisen_parameter": 2.0, "slope_cm-1_per_GPa": 1.3, "kinetic_energy_and_motion": "Hf 90%"}, {"frequency_cm-1": 151, "symmetry": "A", "allowed_in": "Raman and infrared", "gruneisen_parameter": 1.7, "slope_cm-1_per_GPa": 1.2, "kinetic_energy_and_motion": "Hf 77%"}, {"frequency_cm-1": 158, "symmetry": "A", "allowed_in": "Raman and infrared", "gruneisen_parameter": 1.4, "slope_cm-1_per_GPa": 1.0, "kinetic_energy_and_motion": "Hf 69%, Zr 18%"}, {"frequency_cm-1": 163, "symmetry": "A", "allowed_in": "Raman and infrared", "gruneisen_parameter": 1.4, "slope_cm-1_per_GPa": 1.1, "kinetic_energy_and_motion": "Hf 46%, O 45%"}, {"frequency_cm-1": 220, "symmetry": "A", "allowed_in": "Raman and infrared", "gruneisen_parameter": 1.35, "slope_cm-1_per_GPa": 1.4, "kinetic_energy_and_motion": "Hf 83%, O 17%"}, {"frequency_cm-1": 224, "symmetry": "A", "allowed_in": "Raman and infrared", "gruneisen_parameter": 1.94, "slope_cm-1_per_GPa": 2.0, "kinetic_energy_and_motion": "Hf 63%, O 35%"}, {"frequency_cm-1": 227, "symmetry": "A", "allowed_in": "Raman and infrared", "gruneisen_parameter": 1.77, "slope_cm-1_per_GPa": 1.8, "kinetic_energy_and_motion": "Hf 73%, O 23%"}, {"frequency_cm-1": 229, "symmetry": "A", "allowed_in": "Raman and infrared", "gruneisen_parameter": 1.29, "slope_cm-1_per_GPa": 1.4, "kinetic_energy_and_motion": "Hf 62%, O 30%"}, {"frequency_cm-1": 232, "symmetry": "A", "allowed_in": "Raman and infrared", "gruneisen_parameter": 2.28, "slope_cm-1_per_GPa": 2.4, "kinetic_energy_and_motion": "O 58%, Hf 35%"}, {"frequency_cm-1": 250, "symmetry": "A", "allowed_in": "Raman and infrared", "gruneisen_parameter": 1.9, "slope_cm-1_per_GPa": 2.2, "kinetic_energy_and_motion": "O 40%, Hf 37%, Zr 23%"}, {"frequency_cm-1": 260, "symmetry": "A", "allowed_in": "Raman and infrared", "gruneisen_parameter": 1.46, "slope_cm-1_per_GPa": 1.7, "kinetic_energy_and_motion": "Hf 45%, O 34%, Zr 21%"}, {"frequency_cm-1": 271, "symmetry": "A", "allowed_in": "Raman and infrared", "gruneisen_parameter": 1.39, "slope_cm-1_per_GPa": 1.7, "kinetic_energy_and_motion": "O 45%, Hf 36%, Zr 19%"}, {"frequency_cm-1": 277, "symmetry": "A", "allowed_in": "Raman and infrared", "gruneisen_parameter": 0.94, "slope_cm-1_per_GPa": 1.2, "kinetic_energy_and_motion": "O 68%, Hf 16%, Zr 16%"}, {"frequency_cm-1": 292, "symmetry": "A", "allowed_in": "Raman and infrared", "gruneisen_parameter": 0.96, "slope_cm-1_per_GPa": 1.3, "kinetic_energy_and_motion": "O 87%"}, {"frequency_cm-1": 296, "symmetry": "A", "allowed_in": "Raman and infrared", "gruneisen_parameter": 1.37, "slope_cm-1_per_GPa": 1.9, "kinetic_energy_and_motion": "O 75%, Hf 15%"}, {"frequency_cm-1": 297, "symmetry": "A", "allowed_in": "Raman and infrared", "gruneisen_parameter": 1.25, "slope_cm-1_per_GPa": 1.7, "kinetic_energy_and_motion": "O 78%, Hf 15%"}, {"frequency_cm-1": 300, "symmetry": "A", "allowed_in": "Raman and infrared", "gruneisen_parameter": 1.54, "slope_cm-1_per_GPa": 2.1, "kinetic_energy_and_motion": "O 73%"}, {"frequency_cm-1": 309, "symmetry": "A", "allowed_in": "Raman and infrared", "gruneisen_parameter": 1.06, "slope_cm-1_per_GPa": 1.5, "kinetic_energy_and_motion": "O 93%"}, {"frequency_cm-1": 314, "symmetry": "A", "allowed_in": "Raman and infrared", "gruneisen_parameter": 3.12, "slope_cm-1_per_GPa": 4.5, "kinetic_energy_and_motion": "O 83%; stretches Hf–O"}, {"frequency_cm-1": 324, "symmetry": "A", "allowed_in": "Raman and infrared", "gruneisen_parameter": 2.36, "slope_cm-1_per_GPa": 3.5, "kinetic_energy_and_motion": "O 91%"}, {"frequency_cm-1": 326, "symmetry": "A", "allowed_in": "Raman and infrared", "gruneisen_parameter": 2.11, "slope_cm-1_per_GPa": 3.1, "kinetic_energy_and_motion": "O 87%; stretches Hf–O"}, {"frequency_cm-1": 335, "symmetry": "A", "allowed_in": "Raman and infrared", "gruneisen_parameter": 1.44, "slope_cm-1_per_GPa": 2.2, "kinetic_energy_and_motion": "O 81%; stretches Hf–O"}, {"frequency_cm-1": 376, "symmetry": "A", "allowed_in": "Raman and infrared", "gruneisen_parameter": 2.04, "slope_cm-1_per_GPa": 3.5, "kinetic_energy_and_motion": "O 100%; stretches Hf–O"}, {"frequency_cm-1": 380, "symmetry": "A", "allowed_in": "Raman and infrared", "gruneisen_parameter": 2.06, "slope_cm-1_per_GPa": 3.6, "kinetic_energy_and_motion": "O 92%; stretches Hf–O"}, {"frequency_cm-1": 383, "symmetry": "A", "allowed_in": "Raman and infrared", "gruneisen_parameter": 1.89, "slope_cm-1_per_GPa": 3.3, "kinetic_energy_and_motion": "O 97%; stretches Hf–O"}, {"frequency_cm-1": 385, "symmetry": "A", "allowed_in": "Raman and infrared", "gruneisen_parameter": 1.82, "slope_cm-1_per_GPa": 3.2, "kinetic_energy_and_motion": "O 96%; stretches Hf–O"}, {"frequency_cm-1": 386, "symmetry": "A", "allowed_in": "Raman and infrared", "gruneisen_parameter": 1.85, "slope_cm-1_per_GPa": 3.2, "kinetic_energy_and_motion": "O 97%; stretches Hf–O"}, {"frequency_cm-1": 387, "symmetry": "A", "allowed_in": "Raman and infrared", "gruneisen_parameter": 1.82, "slope_cm-1_per_GPa": 3.2, "kinetic_energy_and_motion": "O 96%; stretches Hf–O"}, {"frequency_cm-1": 392, "symmetry": "A", "allowed_in": "Raman and infrared", "gruneisen_parameter": 1.03, "slope_cm-1_per_GPa": 1.9, "kinetic_energy_and_motion": "O 91%; stretches Hf–O"}, {"frequency_cm-1": 408, "symmetry": "A", "allowed_in": "Raman and infrared", "gruneisen_parameter": 0.79, "slope_cm-1_per_GPa": 1.5, "kinetic_energy_and_motion": "O 99%"}, {"frequency_cm-1": 459, "symmetry": "A", "allowed_in": "Raman and infrared", "gruneisen_parameter": 1.42, "slope_cm-1_per_GPa": 3.0, "kinetic_energy_and_motion": "O 97%; stretches Hf–O"}, {"frequency_cm-1": 468, "symmetry": "A", "allowed_in": "Raman and infrared", "gruneisen_parameter": 1.54, "slope_cm-1_per_GPa": 3.3, "kinetic_energy_and_motion": "O 98%; stretches Hf–O"}, {"frequency_cm-1": 470, "symmetry": "A", "allowed_in": "Raman and infrared", "gruneisen_parameter": 1.51, "slope_cm-1_per_GPa": 3.2, "kinetic_energy_and_motion": "O 97%; stretches Hf–O"}, {"frequency_cm-1": 473, "symmetry": "A", "allowed_in": "Raman and infrared", "gruneisen_parameter": 1.44, "slope_cm-1_per_GPa": 3.1, "kinetic_energy_and_motion": "O 98%; stretches Hf–O"}, {"frequency_cm-1": 473, "symmetry": "A", "allowed_in": "Raman and infrared", "gruneisen_parameter": 1.47, "slope_cm-1_per_GPa": 3.2, "kinetic_energy_and_motion": "O 97%; stretches Hf–O"}, {"frequency_cm-1": 484, "symmetry": "A", "allowed_in": "Raman and infrared", "gruneisen_parameter": 1.17, "slope_cm-1_per_GPa": 2.6, "kinetic_energy_and_motion": "O 100%; stretches Hf–O"}, {"frequency_cm-1": 486, "symmetry": "A", "allowed_in": "Raman and infrared", "gruneisen_parameter": 1.21, "slope_cm-1_per_GPa": 2.7, "kinetic_energy_and_motion": "O 100%; stretches Hf–O"}, {"frequency_cm-1": 498, "symmetry": "A", "allowed_in": "Raman and infrared", "gruneisen_parameter": 0.99, "slope_cm-1_per_GPa": 2.2, "kinetic_energy_and_motion": "O 97%; stretches Hf–O"}, {"frequency_cm-1": 500, "symmetry": "A", "allowed_in": "Raman and infrared", "gruneisen_parameter": 1.03, "slope_cm-1_per_GPa": 2.4, "kinetic_energy_and_motion": "O 97%; stretches Hf–O"}, {"frequency_cm-1": 503, "symmetry": "A", "allowed_in": "Raman and infrared", "gruneisen_parameter": 1.02, "slope_cm-1_per_GPa": 2.3, "kinetic_energy_and_motion": "O 97%; stretches Hf–O"}, {"frequency_cm-1": 505, "symmetry": "A", "allowed_in": "Raman and infrared", "gruneisen_parameter": 1.05, "slope_cm-1_per_GPa": 2.4, "kinetic_energy_and_motion": "O 96%; stretches Hf–O"}, {"frequency_cm-1": 528, "symmetry": "A", "allowed_in": "Raman and infrared", "gruneisen_parameter": 0.89, "slope_cm-1_per_GPa": 2.1, "kinetic_energy_and_motion": "O 99%"}, {"frequency_cm-1": 541, "symmetry": "A", "allowed_in": "Raman and infrared", "gruneisen_parameter": 1.43, "slope_cm-1_per_GPa": 3.5, "kinetic_energy_and_motion": "O 98%; stretches Hf–O"}, {"frequency_cm-1": 543, "symmetry": "A", "allowed_in": "Raman and infrared", "gruneisen_parameter": 1.47, "slope_cm-1_per_GPa": 3.6, "kinetic_energy_and_motion": "O 98%; stretches Hf–O"}, {"frequency_cm-1": 545, "symmetry": "A", "allowed_in": "Raman and infrared", "gruneisen_parameter": 1.45, "slope_cm-1_per_GPa": 3.6, "kinetic_energy_and_motion": "O 98%; stretches Hf–O"}, {"frequency_cm-1": 546, "symmetry": "A", "allowed_in": "Raman and infrared", "gruneisen_parameter": 1.44, "slope_cm-1_per_GPa": 3.6, "kinetic_energy_and_motion": "O 98%; stretches Hf–O"}, {"frequency_cm-1": 552, "symmetry": "A", "allowed_in": "Raman and infrared", "gruneisen_parameter": 1.42, "slope_cm-1_per_GPa": 3.6, "kinetic_energy_and_motion": "O 99%; stretches Hf–O"}, {"frequency_cm-1": 583, "symmetry": "A", "allowed_in": "Raman and infrared", "gruneisen_parameter": 1.27, "slope_cm-1_per_GPa": 3.4, "kinetic_energy_and_motion": "O 99%; stretches Hf–O"}, {"frequency_cm-1": 595, "symmetry": "A", "allowed_in": "Raman and infrared", "gruneisen_parameter": 1.51, "slope_cm-1_per_GPa": 4.1, "kinetic_energy_and_motion": "O 99%; stretches Hf–O"}, {"frequency_cm-1": 635, "symmetry": "A", "allowed_in": "Raman and infrared", "gruneisen_parameter": 1.05, "slope_cm-1_per_GPa": 3.0, "kinetic_energy_and_motion": "O 99%; stretches Hf–O"}, {"frequency_cm-1": 657, "symmetry": "A", "allowed_in": "Raman and infrared", "gruneisen_parameter": 1.36, "slope_cm-1_per_GPa": 4.1, "kinetic_energy_and_motion": "O 99%; stretches Hf–O"}, {"frequency_cm-1": 681, "symmetry": "A", "allowed_in": "Raman and infrared", "gruneisen_parameter": 1.37, "slope_cm-1_per_GPa": 4.3, "kinetic_energy_and_motion": "O 100%; stretches Hf–O"}, {"frequency_cm-1": 695, "symmetry": "A", "allowed_in": "Raman and infrared", "gruneisen_parameter": 1.1, "slope_cm-1_per_GPa": 3.5, "kinetic_energy_and_motion": "O 100%; stretches Hf–O"}, {"frequency_cm-1": 698, "symmetry": "A", "allowed_in": "Raman and infrared", "gruneisen_parameter": 1.08, "slope_cm-1_per_GPa": 3.4, "kinetic_energy_and_motion": "O 100%; stretches Hf–O"}, {"frequency_cm-1": 699, "symmetry": "A", "allowed_in": "Raman and infrared", "gruneisen_parameter": 1.09, "slope_cm-1_per_GPa": 3.5, "kinetic_energy_and_motion": "O 99%; stretches Hf–O"}, {"frequency_cm-1": 699, "symmetry": "A", "allowed_in": "Raman and infrared", "gruneisen_parameter": 1.11, "slope_cm-1_per_GPa": 3.5, "kinetic_energy_and_motion": "O 99%; stretches Hf–O"}, {"frequency_cm-1": 701, "symmetry": "A", "allowed_in": "Raman and infrared", "gruneisen_parameter": 1.1, "slope_cm-1_per_GPa": 3.5, "kinetic_energy_and_motion": "O 99%; stretches Hf–O"}, {"frequency_cm-1": 739, "symmetry": "A", "allowed_in": "Raman and infrared", "gruneisen_parameter": 0.95, "slope_cm-1_per_GPa": 3.2, "kinetic_energy_and_motion": "O 100%; stretches Hf–O"}], "bulk_modulus_GPa": 219, "percent_change_of_axes_for_1_percent_of_volume": {"a": 0.32, "b": 0.32, "c": 0.33}}, "ground_state": {"method": "r²SCAN", "program": "dft", "energy_above_hull_meV_per_atom": 20, "magnetic_order": "none"}, "notes_on_the_results": {"notes": ["A separate calculation of its harmonic spectrum, by frozen waves, found no imaginary mode at its own wavevectors."]}, "run_times": {"this_property": ["r²SCAN relaxation in a fixed cell, 11 runs (24 atoms, 150 k-points): from 73 s (3 steps) to 2.6 min (5 steps) on 16 vCPUs, summing to 20 min.", "r²SCAN DFPT Γ-point phonons with their ground state, 3 runs (24 atoms, 48 k-points): 3.1 to 3.8 min each on 16 vCPUs (AMD EPYC), summing to 10 min.", "Together these used 8.0 vCPU-hours."]}}